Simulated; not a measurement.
{"formula": "Pb3SnTe4", "space_group": "Pmn2_1", "property": "refractive index and optical absorption", "method": {"name": "r²SCAN+rVV10 by independent particles, moved to HSE06's gap, without excitons, local fields, phonons or spin–orbit coupling", "program": "dft", "known_error": "In our tests on 54 crystals with direct gaps over 1.2 eV, it missed the refractive index measured below the gap by 3% on average, while Abbe numbers were about a quarter too high, and absorption near the edge was often only half the measured."}, "notes": ["If p, d or f levels of Pb and Te form a band edge, spin–orbit coupling mixes them, which can brighten a weak or forbidden transition, though not one that parity forbids.", "The onsets share the error of HSE06's gap. In our tests on 56 compounds of Tl, Pb or Bi, HSE06 without spin–orbit coupling missed the measured gap by 0.5 eV on average, and was usually too wide.", "Coordinates of k are in the reciprocal axes of the conventional cell.", "The remaining notes are on the crystal's structure and ground state.", "The ground state's two gaps alone don't show whether spin–orbit coupling has inverted the bands.", "Without spin–orbit coupling, the gap in r²SCAN+rVV10 of a compound of Pb, Bi or Po can be far wider than the real one, as it is in PbTe and Bi₂Te₃.", "With spin–orbit coupling a gap in r²SCAN+rVV10 is usually too narrow, unless the bands are inverted, so it needn't be nearer the real one than the gap without."], "caution": "Some of these results are doubtful; see the notes after them.", "structure": {"cell": {"a": 8.939, "b": 10.896, "c": 6.515}, "sites": [["Pb", "2a", 0, 0.1804, 0], ["Pb", "4b", 0.2262, 0.6602, 0.0023], ["Sn", "2a", 0, 0.8448, 0.514], ["Te", "2a", 0, 0.1789, 0.4941], ["Te", "2a", 0, 0.8781, 0.9784], ["Te", "4b", 0.2256, 0.6465, 0.493]], "relaxed_in": "r²SCAN+rVV10", "starting_structure": "a calculated one from the Alexandria database"}, "values": {"refractive_index_at_long_wavelengths": 3.82, "electronic_permittivity": 14.6, "refractive_index_at_589_nm": 4.69, "refractive_index_at_589_nm_by_polarisation": {"along a": 3.64, "along b": 4.2, "along c": 5.98}, "birefringence_at_long_wavelengths": 1.177, "birefringence_at_589_nm": 2.339, "abbe_number": null, "onset_of_direct_absorption_at_1_per_μm_eV": 1.19, "onset_above_band_gap_eV": 0.07, "onset_of_direct_absorption_at_10_per_μm_eV": 1.48, "direct_absorption_at_589_nm_per_μm": 34, "efficiency_of_an_ideal_solar_cell_0.5_μm_thick_by_direct_absorption_percent": 30.5}, "measured": ["Measured on Sn0.25Pb0.75Te (alloy, Fm-3m): electronic permittivity 38 (film, 300 K, infrared reflectivity)."], "ground_state": {"method": "r²SCAN+rVV10", "program": "dft", "energy_above_hull_meV_per_atom": 155, "magnetic_order": "none"}, "notes_on_the_results": {"notes": ["Every transition is moved up by 0.21 eV, which makes the least direct gap 1.19 eV, as in HSE06. The band gap in HSE06 is 1.12 eV, and without phonons nothing is absorbed between the two.", "The transition across r²SCAN+rVV10's least direct gap, at a point near k = (0.43, 0, 0), is weak: its Kane energy 2|p|²/m is 0.76 eV, as a mean over polarisations (0.00 along a, 2.3 along b and 0.00 along c). The first transition at that point whose mean Kane energy is 1 eV or more lies 2.02 eV higher.", "The polarisations' onsets lie close together: their spread, from where one reaches 1 per μm to where all do, is 0.06 eV.", "Up to 8 eV, the mean ε₂, smoothed, has a peak of 24 at 2.5 eV.", "Light of 589 nm lies above the direct gap, so the index there is the real part of a complex one, which we haven't tested and which can change fast with the wavelength. The mean index doesn't rise from 656 nm to 486, where it is 5.05 and 4.08, so it has no Abbe number.", "Sunlight (AM1.5G) offers 43.7 mA/cm² above the band gap of 1.12 eV, of which a film 500 nm thick on a mirror, with no reflection at its front, absorbs 40.0 by direct transitions. With only the radiative loss of a perfect absorber with that gap, a film's efficiency would be 30.5%.", "Spin–orbit coupling, which is left out, narrows the least direct gap by 0.41 eV, and may move the onsets by as much. A solar cell's efficiency could be far from this one.", "The remaining notes are on the crystal's structure and ground state.", "Another structure of this formula, one from the Materials Project in space group P4/mmm, lies 151 meV per atom below the crystal."]}, "run_times": {"this_property": ["HSE06 single point with band energies (16 atoms, 36 k-points, bands at 11 k-points): 1.9 min on 32 vCPUs (AMD EPYC).", "r²SCAN+rVV10 single point with independent-particle optics, 2 runs (16 atoms, 48 k-points): 3.0 min (1 k-point for the optics, 29 empty bands) and 52 min (106 empty bands) on 4 vCPUs (AMD EPYC).", "Together these used 4.6 vCPU-hours."]}}